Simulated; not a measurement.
{"material": "amorphous SiO₂/largely crystalline HfO₂ with an oxide layer of 75% Zr and 25% Sc", "family": "dipole layers between amorphous silica and largely crystalline hafnia", "design": {"dopant": "Zr", "codopant": "Sc", "share": 25}, "added_cations_1e14_per_cm2": {"Sc": 1.81, "Zr": 5.44}, "method": "Learned potentials made this structure. NEP89 quenched the two films, and PET-MAD relaxed them, and then, with every mass set to 25 u, melted the middle of the stack at 5000 K, held it at 3200 K for 4.5 ps, cooled it to 1400 K in 9 ps and then to 100 K, and relaxed it. r²SCAN at 500 eV (PAW, Γ point, dipole correction) then relaxed it for up to 12 steps, towards 0.12 eV/Å. Atoms tagged 0 stayed where the potentials put them, and those tagged 2 moved as one body. The undoped stacks' and crystalline oxides' values were calculated beforehand in the DFT code, with the same PAW files. A threshold shift is the vacuum step of a blank, which is the same stack with a layer of HfO₂, less this stack's.", "check_against_measurements": "This method missed its check: for six elements, differences between mean shifts were 0.32 V off, where 0.25 was allowed and predicting no change gives 0.44. That supports a large change's direction, and not its size. The other quantities are unchecked. Measured with Sc alone, in other stacks: −0.05 V for a whole film of its oxide, with fixed charge taken out (Adachi et al., ECS Transactions 11(4), 157, 2007). No measured shift was compared for Zr.", "limits": "There is no silicon channel, gate metal or fixed charge, and the layer was put at the interface by hand. The potentials have no explicit long-range electrostatics. PET-MAD's energies favour large dipoles more than r²SCAN's do, so it probably exaggerates differences between layers. The slab's free faces can set its gap. The melt's height is fixed by an assumed volume for each oxide, which the added thickness mostly repeats.", "note": "This is one small glass. Its step scatters from glass to glass by 0.6 to 1.2 V, depending on the layer, so only the mean of many is a prediction. A state's shares are as the DFT code divides it among the atoms, and another division would give other shares.", "zero_of_the_shifts": "The blank only adds HfO₂ to HfO₂, which should shift nothing, yet its vacuum step lies 0.26 ± 0.05 V from that of the stack with no layer, for an unknown cause. So the zero of these shifts is unsure by about that much, and those from the blank were mostly more negative than the measured ones. This layer's mean shift is negative from the blank and positive from the stack with no layer, so the calculation doesn't show which way it moves a threshold.", "threshold_shift_of_all_cells_V": {"mean": -0.095, "standard_error": 0.066, "cells": 127, "mean_from_the_stack_with_no_layer": 0.167}, "r2SCAN": {"vacuum_step_hafnia_less_silica_eV": -1.319, "slab_gap_eV": 4.498, "highest_filled_state_shares": {"Si": 0.0, "O": 0.95, "Hf": 0.04, "Zr": 0.0, "Sc": 0.0}, "lowest_empty_state_shares": {"Si": 0.0, "O": 0.4, "Hf": 0.28, "Zr": 0.24, "Sc": 0.08}, "threshold_shift_V": 0.078, "largest_force_left_eV_per_angstrom": 0.404, "dopants": {"Sc": {"effective_coordination_number": 3.93, "oxygen_bond_angstrom": 2.024, "share_of_its_oxygens_on_Si": 0.56, "share_of_its_oxygens_on_Hf": 0.44}, "Zr": {"effective_coordination_number": 4.93, "oxygen_bond_angstrom": 2.044, "share_of_its_oxygens_on_Si": 0.44, "share_of_its_oxygens_on_Hf": 0.59}}, "Si_O_Si_bridges": 39, "oxygens_on_one_Si": 18, "O_O_bonds": 0}, "structure_from_the_learned_potentials": {"cell_angstrom": [10.5, 10.5, 29.0], "elements": "Si Si O O O O Si Si O Si Si Si O O Si O O O O O Si Si Si O Si Si O O Si Si O Si O O O O O Si Si O O O O O O O O O O O Si O Si O O O Si O O O Si O O O O O O O O Si Si O O O O O Hf Hf Hf O O O Hf O O O O O Hf O Hf O Hf O O O O Hf O O Hf O Hf Hf Hf O O Hf Hf O Hf O O O O O Hf O O O O O Hf Hf Hf O Hf O Hf O O O O O O Hf O O O O O Hf O Hf O O O Zr O O Zr Sc Zr O O O O Zr O O O Zr Sc O Zr O O", "tags": "11101110100010000010101010011111000100001110011001001010010111100110010111211111121212222121212112221222111211222212111221212112221111222222112111111111111111111111111", "positions_angstrom": [[1.768, 0.758, 12.104], [8.018, 1.136, 9.197], [2.113, 5.795, 9.627], [2.651, 1.291, 7.224], [3.298, 1.259, 12.416], [7.934, 8.627, 12.927], [5.727, 7.132, 16.269], [8.625, 1.405, 6.114], [1.556, 2.365, 16.305], [2.862, 2.906, 7.154], [1.826, 6.92, 8.507], [10.411, 3.842, 6.064], [5.73, 7.409, 12.347], [6.499, 3.457, 7.387], [7.624, 4.631, 7.432], [4.256, 3.054, 6.233], [7.015, 5.874, 6.608], [8.949, 10.359, 5.692], [4.984, 5.756, 15.96], [7.37, 8.236, 5.566], [9.585, 2.113, 11.445], [3.783, 0.12, 7.261], [3.084, 4.531, 9.896], [3.461, 9.398, 6.23], [6.769, 8.497, 11.779], [7.291, 8.768, 8.772], [8.755, 1.414, 7.757], [5.431, 2.673, 11.807], [7.934, 2.428, 14.214], [7.853, 3.918, 10.227], [8.613, 2.204, 12.748], [3.561, 9.063, 15.118], [2.096, 7.242, 5.361], [6.136, 8.044, 7.882], [7.091, 1.838, 5.628], [2.377, 3.334, 13.89], [9.135, 4.276, 6.977], [0.604, 6.722, 5.848], [6.324, 7.329, 6.418], [3.176, 3.6, 8.612], [0.638, 1.878, 11.75], [1.397, 0.325, 13.634], [7.23, 2.474, 9.724], [7.843, 4.937, 8.995], [9.776, 2.42, 5.482], [7.363, 8.15, 10.281], [1.565, 8.385, 9.144], [1.421, 3.504, 6.647], [3.222, 7.095, 7.684], [9.36, 3.568, 10.723], [3.409, 7.758, 6.206], [8.639, 8.682, 7.813], [5.408, 4.266, 11.593], [4.869, 7.239, 5.697], [3.536, 8.311, 10.863], [10.0, 7.893, 5.583], [8.78, 8.806, 6.164], [1.901, 10.34, 10.777], [7.026, 10.352, 9.02], [6.971, 4.627, 11.406], [2.765, 4.377, 12.762], [4.408, 4.864, 12.795], [2.513, 3.836, 11.248], [5.224, 0.85, 7.037], [3.758, 9.966, 8.722], [2.107, 5.848, 12.948], [4.632, 4.898, 10.282], [0.204, 5.249, 5.228], [0.657, 6.54, 7.465], [2.743, 9.28, 9.864], [5.748, 2.313, 6.515], [9.109, 0.931, 10.404], [6.192, 4.313, 17.993], [3.741, 2.466, 19.896], [7.994, 2.448, 23.767], [8.496, 0.771, 18.251], [5.866, 0.525, 15.975], [4.791, 4.193, 19.594], [4.795, 7.705, 19.634], [3.688, 9.465, 19.875], [0.878, 4.225, 18.025], [2.744, 5.953, 23.761], [10.167, 7.737, 19.641], [10.435, 2.451, 23.71], [9.018, 5.928, 19.909], [7.996, 5.947, 23.762], [2.737, 9.452, 23.764], [10.389, 7.704, 21.753], [9.14, 7.7, 23.34], [6.285, 9.314, 20.043], [6.553, 9.448, 22.24], [1.057, 2.517, 20.069], [9.141, 0.697, 23.342], [1.05, 5.945, 20.04], [7.666, 4.195, 21.95], [6.789, 1.158, 14.182], [8.778, 4.23, 17.923], [3.887, 0.699, 23.34], [5.14, 0.698, 21.755], [7.669, 0.696, 21.954], [2.22, 2.442, 18.357], [5.14, 7.697, 21.753], [3.888, 7.701, 23.337], [3.89, 4.2, 23.342], [10.081, 0.71, 19.678], [9.01, 9.45, 19.872], [0.875, 0.658, 18.21], [1.304, 5.953, 22.234], [7.608, 2.58, 18.454], [6.31, 5.965, 20.061], [6.554, 5.947, 22.239], [7.668, 7.7, 21.952], [5.14, 4.199, 21.757], [10.391, 0.699, 21.754], [1.017, 9.433, 20.108], [10.436, 5.952, 23.707], [2.285, 6.02, 18.238], [5.843, 0.137, 17.962], [4.446, 2.247, 15.484], [2.418, 7.704, 21.946], [2.419, 0.703, 21.948], [3.385, 0.782, 18.092], [6.553, 2.445, 22.24], [5.59, 3.83, 15.937], [1.301, 9.453, 22.235], [9.055, 2.556, 19.909], [4.753, 0.671, 19.632], [10.432, 9.453, 23.709], [1.304, 2.452, 22.237], [2.742, 2.452, 23.766], [9.083, 2.391, 15.327], [3.761, 5.93, 19.812], [8.632, 7.688, 18.11], [10.432, 5.062, 14.931], [5.178, 9.448, 23.707], [9.141, 4.197, 23.337], [5.184, 2.448, 23.714], [5.186, 5.952, 23.713], [7.989, 9.449, 23.772], [2.418, 4.202, 21.95], [2.525, 9.676, 16.171], [10.206, 4.244, 19.663], [10.39, 4.198, 21.752], [2.222, 9.48, 18.312], [6.688, 2.215, 16.671], [3.441, 7.749, 18.114], [6.272, 2.403, 19.952], [7.613, 5.948, 18.488], [2.158, 6.144, 16.258], [10.225, 7.995, 14.913], [8.364, 8.394, 14.826], [3.819, 7.167, 12.373], [7.569, 9.456, 18.386], [2.977, 8.047, 14.033], [4.321, 10.442, 14.498], [6.018, 9.967, 11.711], [3.456, 4.136, 18.005], [2.535, 1.544, 14.814], [6.929, 3.715, 14.477], [0.938, 7.767, 18.128], [4.962, 8.485, 15.78], [1.141, 6.569, 14.712], [10.375, 3.631, 16.171], [6.055, 7.433, 17.893], [5.258, 0.944, 12.675], [7.49, 9.737, 16.121], [7.227, 6.968, 15.659]]}, "structure_after_r2SCAN": {"cell_angstrom": [10.5, 10.5, 29.0], "elements": "Si Si O O O O Si Si O Si Si Si O O Si O O O O O Si Si Si O Si Si O O Si Si O Si O O O O O Si Si O O O O O O O O O O O Si O Si O O O Si O O O Si O O O O O O O O Si Si O O O O O Hf Hf Hf O O O Hf O O O O O Hf O Hf O Hf O O O O Hf O O Hf O Hf Hf Hf O O Hf Hf O Hf O O O O O Hf O O O O O Hf Hf Hf O Hf O Hf O O O O O O Hf O O O O O Hf O Hf O O O Zr O O Zr Sc Zr O O O O Zr O O O Zr Sc O Zr O O", "tags": "11101110100010000010101010011111000100001110011001001010010111100110010111211111121212222121212112221222111211222212111221212112221111222222112111111111111111111111111", "positions_angstrom": [[1.82, 0.714, 11.985], [8.028, 1.126, 9.199], [2.094, 5.777, 9.628], [2.651, 1.291, 7.224], [3.352, 1.182, 12.384], [8.097, 8.559, 12.737], [6.118, 6.869, 16.004], [8.625, 1.405, 6.114], [1.817, 2.026, 16.134], [2.862, 2.906, 7.154], [1.826, 6.92, 8.507], [10.411, 3.842, 6.064], [5.831, 7.292, 12.292], [6.499, 3.457, 7.387], [7.624, 4.631, 7.432], [4.256, 3.054, 6.233], [7.015, 5.874, 6.608], [8.949, 10.359, 5.692], [5.287, 5.539, 15.786], [7.37, 8.236, 5.566], [9.657, 2.088, 11.454], [3.783, 0.12, 7.261], [3.065, 4.513, 9.9], [3.461, 9.398, 6.23], [6.816, 8.442, 11.741], [7.291, 8.768, 8.772], [8.755, 1.414, 7.757], [5.463, 2.568, 11.627], [8.121, 2.243, 14.319], [7.861, 3.897, 10.217], [8.967, 2.169, 12.927], [3.849, 8.725, 14.893], [2.096, 7.242, 5.361], [6.136, 8.044, 7.882], [7.091, 1.838, 5.628], [2.258, 3.156, 13.844], [9.135, 4.276, 6.977], [0.604, 6.722, 5.848], [6.324, 7.329, 6.418], [3.176, 3.6, 8.612], [0.729, 1.851, 11.605], [1.417, 0.185, 13.469], [7.245, 2.476, 9.677], [7.843, 4.937, 8.995], [9.776, 2.42, 5.482], [7.373, 8.107, 10.235], [1.555, 8.376, 9.127], [1.421, 3.504, 6.647], [3.222, 7.095, 7.684], [9.35, 3.534, 10.75], [3.409, 7.758, 6.206], [8.639, 8.682, 7.813], [5.409, 4.16, 11.579], [4.869, 7.239, 5.697], [3.592, 8.247, 10.766], [10.0, 7.893, 5.583], [8.78, 8.806, 6.164], [1.944, 10.312, 10.681], [7.026, 10.352, 9.02], [6.956, 4.573, 11.395], [2.773, 4.167, 12.735], [4.434, 4.591, 12.853], [2.563, 3.68, 11.189], [5.224, 0.85, 7.037], [3.758, 9.966, 8.722], [2.157, 5.669, 12.772], [4.572, 4.981, 10.387], [0.204, 5.249, 5.228], [0.657, 6.54, 7.465], [2.774, 9.234, 9.818], [5.748, 2.313, 6.515], [9.07, 0.92, 10.449], [6.789, 4.071, 17.65], [4.226, 2.129, 19.57], [8.522, 2.094, 23.432], [8.981, 0.427, 17.879], [6.066, 0.118, 15.799], [5.388, 3.803, 19.231], [5.321, 7.378, 19.326], [4.228, 9.186, 19.556], [1.489, 3.918, 17.775], [3.272, 5.598, 23.426], [10.668, 7.409, 19.329], [10.964, 2.096, 23.375], [9.529, 5.613, 19.604], [8.524, 5.592, 23.427], [3.266, 9.097, 23.43], [10.918, 7.349, 21.418], [9.669, 7.345, 23.005], [6.848, 8.904, 19.768], [7.082, 9.093, 21.905], [1.537, 2.176, 19.763], [9.67, 0.342, 23.007], [1.575, 5.632, 19.731], [8.195, 3.84, 21.616], [7.052, 0.942, 14.117], [9.386, 3.999, 17.581], [4.416, 0.344, 23.005], [5.668, 0.343, 21.42], [8.197, 0.341, 21.619], [2.706, 2.082, 18.048], [5.669, 7.342, 21.418], [4.416, 7.346, 23.002], [4.418, 3.845, 23.007], [10.534, 0.415, 19.359], [9.534, 9.132, 19.548], [1.432, 0.315, 17.991], [1.833, 5.598, 21.899], [8.184, 2.282, 17.841], [6.837, 5.632, 19.741], [7.082, 5.592, 21.904], [8.196, 7.345, 21.617], [5.668, 3.844, 21.422], [10.92, 0.344, 21.419], [1.543, 9.036, 19.798], [10.965, 5.597, 23.372], [2.765, 5.735, 17.918], [6.29, -0.408, 17.723], [4.676, 2.034, 14.797], [2.946, 7.349, 21.611], [2.947, 0.348, 21.614], [3.966, 0.474, 17.6], [7.081, 2.09, 21.905], [5.612, 3.56, 15.828], [1.83, 9.098, 21.9], [9.528, 2.258, 19.446], [5.293, 0.384, 19.296], [10.96, 9.098, 23.375], [1.833, 2.097, 21.902], [3.271, 2.097, 23.431], [9.107, 2.187, 15.638], [4.313, 5.508, 19.356], [9.17, 7.367, 17.755], [10.556, 4.985, 14.841], [5.707, 9.093, 23.373], [9.669, 3.842, 23.003], [5.713, 2.093, 23.379], [5.715, 5.597, 23.378], [8.518, 9.094, 23.438], [2.947, 3.847, 21.616], [2.773, 9.24, 15.947], [10.72, 3.928, 19.348], [10.919, 3.843, 21.417], [2.733, 9.142, 18.051], [6.559, 1.846, 16.636], [3.955, 7.441, 17.82], [6.817, 2.059, 19.51], [8.142, 5.647, 18.153], [2.523, 5.711, 15.959], [10.572, 7.903, 14.677], [8.685, 8.193, 14.556], [3.953, 6.933, 12.105], [8.072, 9.109, 18.068], [3.219, 7.733, 13.827], [4.483, 10.145, 14.323], [6.058, 9.904, 11.759], [4.151, 3.59, 17.482], [2.726, 1.24, 14.607], [7.113, 3.508, 14.482], [1.455, 7.403, 17.811], [5.299, 8.217, 15.524], [1.384, 6.406, 14.569], [10.8, 3.475, 15.949], [6.567, 7.164, 17.595], [5.358, 0.952, 12.691], [7.808, 9.467, 15.857], [7.565, 6.714, 15.303]]}, "run_times": ["melt and quench of 2 cells with the learned potential PET-MAD, 64 runs (167 atoms): 2,352 to 5,204 s each on 4 vCPUs (AMD EPYC, Intel Xeon).", "r²SCAN relaxation, 128 runs (167 atoms): 99 to 1,208 s each on 16 vCPUs (AMD EPYC, Intel Xeon).", "HSE06 single point, 4 runs (167 atoms): 460 to 646 s each on 16 vCPUs (AMD EPYC)."]}